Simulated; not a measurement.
{"formula": "CsBiCdTe3", "space_group": "Cmcm", "property": "relaxed structure and formation energy", "method": {"name": "r²SCAN+rVV10", "program": "dft", "known_error": "On compounds with a large volume per atom in our tests, it missed measured formation enthalpies by 0.06 eV per atom and volumes by 1.7% on average. Its competing phases and elements may have used any of our builds. Put on one zero, their energies agreed within 0.13 meV per atom in nine of ten, but about one magnetic run in fifty ended in another state."}, "notes": ["A learned potential took the relaxation's first steps, and DFT finished it. No distortion of lower symmetry was looked for, except any that an order of spins or orbitals brings, so the crystal may be unstable against one.", "The values with spin–orbit coupling rest on a further run, with no atom moved. All the others leave it out. In our tests on four compounds of Pb, formation energies lay 0.12 eV per atom below measured enthalpies on average without the coupling, and 0.03 below with it.", "The hull is built from a list of measured and predicted phases of these elements, in the same method. Most of those were relaxed by a learned potential and then loosely by DFT, which in a few left the potential's cell as it was.", "Without spin–orbit coupling, which lowers free atoms of Tl, Pb, Bi and Po, the cohesive energy is too high.", "A label such as Te1 counts that element's sites, in the structure's order.", "The formation energy is relative to bcc Cs, rhombohedral Bi, hcp Cd and trigonal Te.", "Its two gaps alone don't show whether spin–orbit coupling has inverted the bands.", "Without spin–orbit coupling, the gap in r²SCAN+rVV10 of a compound of Pb, Bi or Po can be far wider than the real one, as it is in PbTe and Bi₂Te₃.", "With spin–orbit coupling a gap in r²SCAN+rVV10 is usually too narrow, unless the bands are inverted, so it needn't be nearer the real one than the gap without."], "structure": {"cell": {"a": 4.581, "b": 16.568, "c": 11.889}, "sites": [["Cs", "4c", 0, 0.2528, 0.25], ["Bi", "4a", 0, 0, 0], ["Cd", "4c", 0, 0.544, 0.25], ["Te", "4c", 0, 0.9379, 0.25], ["Te", "8f", 0, 0.3717, 0.5445]], "relaxed_in": "r²SCAN+rVV10", "before_relaxation": {"source": "a calculated one, made by putting other elements into a structure from the Materials Project or the Crystallography Open Database and relaxing it with the learned potential PET-OMat", "space_group": "Cmcm", "cell": {"a": 4.653, "b": 17.31, "c": 12.067}, "sites": [["Cs", "4c", 0, 0.2516, 0.25], ["Bi", "4a", 0, 0, 0], ["Cd", "4c", 0, 0.5392, 0.25], ["Te", "4c", 0, 0.9374, 0.25], ["Te", "8f", 0, 0.3778, 0.5469]]}}, "values": {"formation_energy_eV_per_atom": -0.69, "energy_above_hull_meV_per_atom": 0, "cohesive_energy_eV_per_atom": 2.72, "band_gap_eV": 1.03, "gap_is_direct": false, "least_direct_gap_eV": 1.24, "density_g_per_cm3": 6.16, "volume_Å3_per_atom": 37.6, "magnetic_order": "none", "formation_energy_with_spin_orbit_eV_per_atom": -0.644, "band_gap_with_spin_orbit_eV": 0.53, "least_direct_gap_with_spin_orbit_eV": 0.67, "dimensions_of_bonding": 3, "is_polar": false, "nearest_neighbours_Å": {"Cd–Te": 2.81, "Bi–Te": 3.15, "Cs–Te": 3.83}, "neighbours": {"Cs": "8 Te (2 at 3.83, 4 at 3.93 and 2 at 4.02 Å)", "Bi": "6 Te (2 at 3.15 and 4 at 3.17 Å) [BiTe₆ octahedron, angles 86 to 94°]", "Cd": "4 Te (2 at 2.81 and 2 at 2.89 Å) [CdTe₄ tetrahedron, angles 105 to 120°]", "Te1": "2 Cd at 2.89 Å, 2 Bi at 3.15 Å and 2 Cs at 3.83 Å", "Te2": "1 Cd at 2.81 Å, 2 Bi at 3.17 Å and 3 Cs (2 at 3.93 and 1 at 4.02 Å)"}, "shortest_distances_of_other_pairs_Å": {"Bi–Cd": 3.82}, "lowest_mixture_of_other_formulas": [{"formula": "Cs6Bi8Cd2Te17", "space_group": "P2/m", "share_of_atoms": 0.688, "formation_energy_eV_per_atom": -0.667, "structure_is_from": "OQMD"}, {"formula": "Cs2Cd3Te4", "space_group": "Ibam", "share_of_atoms": 0.188, "formation_energy_eV_per_atom": -0.872, "structure_is_from": "the Materials Project"}, {"formula": "CdTe", "space_group": "F-43m", "share_of_atoms": 0.125, "formation_energy_eV_per_atom": -0.517, "structure_is_from": "the Materials Project"}], "energy_above_that_mixture_meV_per_atom": -3}, "notes_on_the_results": {"notes": ["Through its 6 Te, Bi shares edges with 2 Bi and 4 Cd, and corners with 2 Bi (Bi–Te–Bi 142°). Through its 4 Te, Cd shares edges with 4 Bi, and corners with 2 Cd (Cd–Te–Cd 105°). That count leaves out Cs.", "Another structure of this formula, one from Alexandria in space group P2_1/m, lies 9 meV per atom above the crystal.", "No moments survive from a start with parallel spins.", "The band gap is indirect, from a point near k = (0.22, 0, 0) to the zone-boundary point k = (0, 1, 0). The least direct gap lies at a point near k = (0.22, 0, 0). Here k is in the reciprocal axes of the conventional cell."]}, "run_times": {"relaxation_and_ground_state": ["r²SCAN+rVV10 single point, 2 runs (12 atoms): 9 s (20 k-points) and 15 s (24 k-points, spin-polarised) on 4 vCPUs (Intel Xeon 6975P-C).", "r²SCAN+rVV10 relaxation, 2 runs (12 atoms): 32 s (24 k-points, 8 steps) and 37 s (96 k-points, 5 steps) on 4 vCPUs.", "r²SCAN+rVV10 single point with band energies, 3 runs (12 atoms, 24 k-points): from 10 s (bands at 10 k-points) to 28 s (bands at 49 k-points) on 4 vCPUs, summing to 55 s.", "r²SCAN+rVV10+SOC single point with band energies (12 atoms, 20 k-points, bands at 11 k-points): 23 s on 16 vCPUs (AMD EPYC).", "r²SCAN+rVV10+SOC single point with band energies (12 atoms, 20 k-points, with a search for the band edges over many further k-points): 4 s on one H100 GPU.", "Together these used 16 vCPU-minutes and 4 s of an H100."]}}